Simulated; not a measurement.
{"formula": "C15H19NO5", "space_group": "P-1", "property": "electric field gradients and quadrupole couplings", "method": {"name": "r²SCAN+rVV10", "program": "dft", "known_error": "In our tests on 74 crystals, 83 quadrupole couplings of various elements lay typically 10% from the measured ones, and within 25% four times in five, though small ones can be far off."}, "notes": ["The gradients are for atoms at rest. Vzz is the tensor's principal value of largest size. A coupling is the size of eQVzz/h, for the isotope's tabulated quadrupole moment Q (Stone, IAEA, INDC(NDS)-0833, 2021). A site's number counts its element's sites in the structure's order.", "Our tests had no ²H, and no ¹⁴N in a molecule. Where water or a CH₃, NH₃ or NH₄ group turns, a measured coupling is an average, and can be far smaller.", "The remaining notes are on the crystal's structure and ground state.", "In a crystal of molecules, the gap in r²SCAN+rVV10 was typically 35 to 45% narrower than by G₀W₀ in our tests."], "caution": "Some of these results are doubtful; see the notes after them.", "structure": {"cell": {"a": 7.055, "b": 7.186, "c": 15.199, "alpha": 90.18, "beta": 86.51, "gamma": 62.31}, "sites": [["C", "2i", 0.0172, 0.4849, 0.2781], ["C", "2i", 0.0605, 0.8558, 0.6214], ["C", "2i", 0.1429, 0.1177, 0.4205], ["C", "2i", 0.1663, 0.4969, 0.1359], ["C", "2i", 0.2023, 0.3696, 0.6773], ["C", "2i", 0.2013, 0.6261, 0.067], ["C", "2i", 0.2068, 0.4066, 0.3361], ["C", "2i", 0.2166, 0.808, 0.0875], ["C", "2i", 0.2301, 0.5515, 0.9797], ["C", "2i", 0.2491, 0.4491, 0.5904], ["C", "2i", 0.2657, 0.6532, 0.5942], ["C", "2i", 0.2613, 0.9154, 0.0205], ["C", "2i", 0.2689, 0.6599, 0.912], ["C", "2i", 0.2837, 0.8402, 0.9342], ["C", "2i", 0.2905, 0.1781, 0.3631], ["H", "2i", 0.0318, 0.8716, 0.6932], ["H", "2i", 0.0113, 0.353, 0.2452], ["H", "2i", 0.0913, 0.9869, 0.6032], ["H", "2i", 0.0994, 0.2027, 0.4846], ["H", "2i", 0.1284, 0.4635, 0.5454], ["H", "2i", 0.1682, 0.514, 0.3935], ["H", "2i", 0.2054, 0.2175, 0.664], ["H", "2i", 0.1975, 0.8633, 0.1555], ["H", "2i", 0.2235, 0.4069, 0.9659], ["H", "2i", 0.2391, 0.9518, 0.4349], ["H", "2i", 0.2759, 0.0552, 0.0351], ["H", "2i", 0.291, 0.6045, 0.8439], ["H", "2i", 0.3227, 0.6725, 0.5278], ["H", "2i", 0.3381, 0.4159, 0.2978], ["H", "2i", 0.3905, 0.6351, 0.6375], ["H", "2i", 0.3634, 0.2502, 0.7808], ["H", "2i", 0.3416, 0.0786, 0.3027], ["H", "2i", 0.4015, 0.324, 0.5615], ["H", "2i", 0.4372, 0.1353, 0.3971], ["O", "2i", 0.0499, 0.6086, 0.2074], ["O", "2i", 0.2377, 0.3075, 0.1264], ["O", "2i", 0.3208, 0.9017, 0.7868], ["O", "2i", 0.3666, 0.3406, 0.734], ["O", "2i", 0.3524, 0.1063, 0.8828], ["N", "2i", 0.3221, 0.9562, 0.8628]], "relaxed_in": "r²SCAN+rVV10", "starting_structure": "a measured one from the Crystallography Open Database"}, "values": {"sites": {"C1": {"Vzz_1e21_V_per_m2": 5.23, "asymmetry": 0.13}, "C2": {"Vzz_1e21_V_per_m2": -0.57, "asymmetry": 0.6}, "C3": {"Vzz_1e21_V_per_m2": -0.44, "asymmetry": 0.42}, "C4": {"Vzz_1e21_V_per_m2": 3.32, "asymmetry": 0.95}, "C5": {"Vzz_1e21_V_per_m2": 3.32, "asymmetry": 0.25}, "C6": {"Vzz_1e21_V_per_m2": 2.68, "asymmetry": 0.53}, "C7": {"Vzz_1e21_V_per_m2": 0.79, "asymmetry": 0.83}, "C8": {"Vzz_1e21_V_per_m2": 3.1, "asymmetry": 0.11}, "C9": {"Vzz_1e21_V_per_m2": 3.33, "asymmetry": 0.15}, "C10": {"Vzz_1e21_V_per_m2": 0.45, "asymmetry": 0.8}, "C11": {"Vzz_1e21_V_per_m2": -0.67, "asymmetry": 0.66}, "C12": {"Vzz_1e21_V_per_m2": 3.55, "asymmetry": 0.33}, "C13": {"Vzz_1e21_V_per_m2": 3.45, "asymmetry": 0.29}, "C14": {"Vzz_1e21_V_per_m2": -3.25, "asymmetry": 0.59}, "C15": {"Vzz_1e21_V_per_m2": -0.68, "asymmetry": 0.94}, "H1": {"Vzz_1e21_V_per_m2": 2.76, "asymmetry": 0.01, "isotope": "2H", "quadrupole_coupling_size_MHz": 0.191, "highest_NQR_line_MHz": 0.144}, "H2": {"Vzz_1e21_V_per_m2": 2.67, "asymmetry": 0.08, "isotope": "2H", "quadrupole_coupling_size_MHz": 0.185, "highest_NQR_line_MHz": 0.142}, "H3": {"Vzz_1e21_V_per_m2": 2.77, "asymmetry": 0.03, "isotope": "2H", "quadrupole_coupling_size_MHz": 0.192, "highest_NQR_line_MHz": 0.145}, "H4": {"Vzz_1e21_V_per_m2": 2.75, "asymmetry": 0.02, "isotope": "2H", "quadrupole_coupling_size_MHz": 0.19, "highest_NQR_line_MHz": 0.143}, "H5": {"Vzz_1e21_V_per_m2": 2.8, "asymmetry": 0.03, "isotope": "2H", "quadrupole_coupling_size_MHz": 0.193, "highest_NQR_line_MHz": 0.146}, "H6": {"Vzz_1e21_V_per_m2": 2.73, "asymmetry": 0.03, "isotope": "2H", "quadrupole_coupling_size_MHz": 0.189, "highest_NQR_line_MHz": 0.143}, "H7": {"Vzz_1e21_V_per_m2": 2.56, "asymmetry": 0.04, "isotope": "2H", "quadrupole_coupling_size_MHz": 0.177, "highest_NQR_line_MHz": 0.134}, "H8": {"Vzz_1e21_V_per_m2": 2.84, "asymmetry": 0.05, "isotope": "2H", "quadrupole_coupling_size_MHz": 0.196, "highest_NQR_line_MHz": 0.15}, "H9": {"Vzz_1e21_V_per_m2": 2.81, "asymmetry": 0.05, "isotope": "2H", "quadrupole_coupling_size_MHz": 0.194, "highest_NQR_line_MHz": 0.148}, "H10": {"Vzz_1e21_V_per_m2": 2.76, "asymmetry": 0.03, "isotope": "2H", "quadrupole_coupling_size_MHz": 0.191, "highest_NQR_line_MHz": 0.145}, "H11": {"Vzz_1e21_V_per_m2": 2.76, "asymmetry": 0.04, "isotope": "2H", "quadrupole_coupling_size_MHz": 0.191, "highest_NQR_line_MHz": 0.145}, "H12": {"Vzz_1e21_V_per_m2": 2.69, "asymmetry": 0.04, "isotope": "2H", "quadrupole_coupling_size_MHz": 0.186, "highest_NQR_line_MHz": 0.141}, "H13": {"Vzz_1e21_V_per_m2": 2.74, "asymmetry": 0.03, "isotope": "2H", "quadrupole_coupling_size_MHz": 0.189, "highest_NQR_line_MHz": 0.143}, "H14": {"Vzz_1e21_V_per_m2": 2.72, "asymmetry": 0.06, "isotope": "2H", "quadrupole_coupling_size_MHz": 0.188, "highest_NQR_line_MHz": 0.143}, "H15": {"Vzz_1e21_V_per_m2": 2.79, "asymmetry": 0.02, "isotope": "2H", "quadrupole_coupling_size_MHz": 0.193, "highest_NQR_line_MHz": 0.146}, "H16": {"Vzz_1e21_V_per_m2": 3.76, "asymmetry": 0.15, "isotope": "2H", "quadrupole_coupling_size_MHz": 0.26, "highest_NQR_line_MHz": 0.204}, "H17": {"Vzz_1e21_V_per_m2": 2.7, "asymmetry": 0.02, "isotope": "2H", "quadrupole_coupling_size_MHz": 0.187, "highest_NQR_line_MHz": 0.141}, "H18": {"Vzz_1e21_V_per_m2": 2.76, "asymmetry": 0.04, "isotope": "2H", "quadrupole_coupling_size_MHz": 0.19, "highest_NQR_line_MHz": 0.145}, "H19": {"Vzz_1e21_V_per_m2": 2.73, "asymmetry": 0.04, "isotope": "2H", "quadrupole_coupling_size_MHz": 0.189, "highest_NQR_line_MHz": 0.143}, "O1": {"Vzz_1e21_V_per_m2": 14.6, "asymmetry": 0.34, "isotope": "17O", "quadrupole_coupling_size_MHz": 9.01, "highest_NQR_line_MHz": 2.64}, "O2": {"Vzz_1e21_V_per_m2": -14.9, "asymmetry": 0.04, "isotope": "17O", "quadrupole_coupling_size_MHz": 9.21, "highest_NQR_line_MHz": 2.76}, "O3": {"Vzz_1e21_V_per_m2": -22.5, "asymmetry": 0.6, "isotope": "17O", "quadrupole_coupling_size_MHz": 13.9, "highest_NQR_line_MHz": 3.94}, "O4": {"Vzz_1e21_V_per_m2": -16.5, "asymmetry": 0.92, "isotope": "17O", "quadrupole_coupling_size_MHz": 10.2, "highest_NQR_line_MHz": 2.74}, "O5": {"Vzz_1e21_V_per_m2": -20.8, "asymmetry": 0.79, "isotope": "17O", "quadrupole_coupling_size_MHz": 12.9, "highest_NQR_line_MHz": 3.53}, "N": {"Vzz_1e21_V_per_m2": -2.64, "asymmetry": 0.1, "Vzz_axis": "at 59° to its shortest bond (to O)", "isotope": "14N", "quadrupole_coupling_size_MHz": 1.3, "highest_NQR_line_MHz": 1.01}}}, "ground_state": {"method": "r²SCAN+rVV10", "program": "dft", "energy_above_hull_meV_per_atom": 244, "magnetic_order": "none"}, "notes_on_the_results": {"notes": ["By Löwdin's projections, N's p orbital along the axis of Vzz holds 1.13 electrons, and the two across it 1.05 each on average. These counts move charge from anions to cations, so they compare only between sites with like neighbours, and to about 0.03 electron. In our tests an imbalance of under 0.2 electron followed the gradient poorly.", "Where the asymmetry is near 1, Vzz's sign and axis say little.", "The remaining notes are on the crystal's structure and ground state.", "Its volume ends 8% smaller than in the measured structure from which it began. The calculation leaves out thermal and zero-point expansion."]}, "run_times": {"this_property": ["r²SCAN+rVV10 single point with electric field gradients (80 atoms, 60 k-points): 50 s on 16 vCPUs (Intel Xeon).", "r²SCAN+rVV10 single point (80 atoms, 60 k-points): 38 s on 16 vCPUs (AMD EPYC).", "Together these used 23 vCPU-minutes."]}}